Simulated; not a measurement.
{"property": "hyperfine couplings of a paramagnetic defect, as ESR and ENDOR would see them", "host": "α-Al₂O₃", "formula": "Al2O3", "defect": "Ca on a site of Al next to Si on a site of Al", "symbol": "Ca_Al–Si_Al", "charge": -1, "spin_S": "1/2", "method": "Every coupling is calculated by DFT, and not measured, in the plane-wave PAW program VASP 6.6.1 (a patched build), with the tensors as in Szász, Hornos, Marsman and Gali (Phys. Rev. B 88, 075202). Each is under its method's name: the screened hybrid HSE06; DD-PBE0, an unscreened hybrid with a share of 1/ε∞ = 0.322 of exact exchange (with ε∞ from r²SCAN in our DFT code); the meta-GGA r²SCAN; or the GGA PBEsol. With less exact exchange a trapped carrier tends to spread further. The cell has 190 sites, on r²SCAN's lattice from our DFT code, with the Γ point alone, a cutoff of 400 eV and the PAW files Al_GW, Ca_sv_GW, O and Si_GW. The starting structure and the spin came from an earlier search over sites, shapes and spins, in r²SCAN and HSE06 in our DFT code. HSE06 relaxed it at that spin, aiming at forces under 0.05 eV/Å. Each method was then made self-consistent at that one structure and spin, from HSE06's orbitals. The contact term includes VASP's perturbative term for the core's polarisation at O, which VASP finds with a GGA's potential in every method. It leaves out the frozen core's polarisation at Al, Ca and Si. The calculation is scalar-relativistic, with no spin–orbit coupling, and so has no g shift and no orbital term. It has no vibrations either. Nuclear spins, moments and abundances are from EasySpin's table, after Stone (IAEA INDC(NDS)-0658 and 0650).", "lab_check": "For nuclei other than transition-metal guests' own, the method passed its check against 73 measured couplings of 45 centres: HSE06's median error in a coupling's size was 7%, with 65 within 30%. DD-PBE0's was 7%, r²SCAN's 10% and PBEsol's 19%. HSE06's median error in 16 measured quadrupole couplings' sizes was 8%, and 58 of 71 centres had the point group of their source's model. Signs weren't checked, and many of the measured values were read from abstracts or from others' tables. Another 8 measured centres have no finished calculation.", "known_error": "In tests in HSE06 on a few centres, the largest coupling of the atom with the most spin changed by up to 7% in a cell twice as large (5 centres, in SiC, AlN, Si₃N₄ and HfO₂), by up to 3% with a higher cutoff and finer grids (9 centres), and by under 1% when relaxed further (10). In the first two of those tests, weaker couplings changed by up to 11% and 6%. All of those were at the Γ point. For five more centres in smaller cells of InGaZnO₄, In₂O₃ and ZnO, three of them at a mean-value point, the higher cutoff and finer grids changed none by over 4%. In narrower gaps the spin reaches further, and the errors are larger: for Se⁺ in Si, in PBEsol, 512 sites on a mesh changed the nearest Si's coupling by about 20%, and a weaker one by over a factor of two. Each PAW file was tested on a few small radicals or free ions, against all-electron X2C in PySCF in the same functional, with the coupling's operator by our own code. Each isotope below has VASP's error in a for the worst test with s-like spin, and for the worst with pure p or d spin, whose a comes from polarisation alone, where there was such a test. Those errors are percentages of the all-electron HSE06 value, and a positive one lies on the side away from zero. With p or d spin, much of r²SCAN's and PBEsol's difference from HSE06 in a is this error in the core's treatment, so b and the atoms' spins compare the functionals more fairly. The field gradients weren't tested in that way. Quadrupole couplings of B, Zn, Ga, Ge and In may be somewhat off. Searching 61 defects again, with three times the random moves, found a lower state at 7 of their 183 stable charges (4%).", "definitions": "Couplings are for H = S·A·I, with the state's whole spin S, and include the sign of the isotope's magnetic moment. The isotropic part a is the contact term. The axial part b is half of the dipolar principal value of largest size, so an axial tensor has a + 2b along its axis and a − b across it. At g = 2, 28.0 MHz splits a line by 1 mT. Vzz is the electric field gradient's principal value of largest size, and η is |Vxx − Vyy|/|Vzz|. In the methods other than HSE06, b and Vzz are from the principal values whose axes lie nearest to HSE06's. An atom's spin is the net spin, in electrons, of all the space that is nearer to it than to any other atom, so a vacancy's is shared among its neighbours. The parts by angular momentum are those within its PAW sphere, which misses much of a diffuse orbital and can take in some of a neighbour's. Places are in Å from the defect's middle. They and the axes are in the Cartesian frame of the primitive cell below. A small v is a vacancy.", "notes": ["In the search this charge was never the lowest, at any Fermi level in the gap, so it would be seen only out of equilibrium, as after light or irradiation.", "The quadrupole coupling of Al may be somewhat too small, through its PAW file."], "structure_in_HSE06": {"in_words": "One Ca lies on a 6-fold site of Al, with 6 O at 2.06 to 2.29 Å. One Si lies on a 6-fold site of Al, with 3 O at 1.67 to 1.75 Å. Those two atoms are 3.10 Å apart.", "atoms_as_element_x_y_z_spin": ["Ca 1.24 -0.72 -0.59 0.00", "Si -1.24 0.72 0.59 0.51", "O 0.29 1.05 -0.01 0.04", "O -2.10 2.05 -0.06 0.04", "O -1.89 -0.75 -0.09 0.06", "O 3.19 -0.85 0.04 0.00", "O 0.11 -2.33 0.06 0.00", "O 2.02 -2.03 -2.27 0.00", "O 1.94 0.65 -2.27 0.00", "O -0.33 -0.75 -2.27 0.00", "O -2.78 0.71 2.30 0.11", "O -0.37 2.02 2.28 0.08", "O -0.40 -0.74 2.25 0.09"]}, "spin_on_all_atoms_by_element": {"HSE06": {"Al": 0.04, "Ca": 0.0, "O": 0.45, "Si": 0.51}, "DD-PBE0": {"Al": 0.03, "Ca": 0.0, "O": 0.45, "Si": 0.52}, "r²SCAN": {"Al": 0.04, "Ca": 0.0, "O": 0.44, "Si": 0.52}, "PBEsol": {"Al": 0.06, "Ca": 0.0, "O": 0.48, "Si": 0.46}}, "isotopes": {"²⁹Si": {"I": "1/2", "γ/2π_MHz/T": -8.465, "natural_abundance_percent": 4.6832, "tests_on_radicals": {"with s-like spin": {"all_electron_a_in_HSE06_MHz": -416, "VASP's_error_percent": {"HSE06": 1, "r²SCAN": -5, "PBEsol": 2}}, "with pure p spin": {"all_electron_a_in_HSE06_MHz": -145, "VASP's_error_percent": {"HSE06": 3, "r²SCAN": -15, "PBEsol": 8}}, "VASP's_error_in_b_in_HSE06_percent": -1}}, "⁴³Ca": {"I": "7/2", "γ/2π_MHz/T": -2.869, "Q_barn": -0.0408, "natural_abundance_percent": 0.135, "tests_on_radicals": {"with s-like spin": {"all_electron_a_in_HSE06_MHz": -299, "VASP's_error_percent": {"HSE06": 2, "r²SCAN": 3, "PBEsol": 3}}, "VASP's_error_in_b_in_HSE06_percent": -3}}, "¹⁷O": {"I": "5/2", "γ/2π_MHz/T": -5.774, "Q_barn": -0.0256, "natural_abundance_percent": 0.038, "tests_on_radicals": {"with s-like spin": {"all_electron_a_in_HSE06_MHz": -275, "VASP's_error_percent": {"HSE06": 3, "r²SCAN": 15, "PBEsol": 6}}, "with pure p spin": {"all_electron_a_in_HSE06_MHz": -58.8, "VASP's_error_percent": {"HSE06": 5, "r²SCAN": 69, "PBEsol": 19}}, "VASP's_error_in_b_in_HSE06_percent": 2}}, "²⁷Al": {"I": "5/2", "γ/2π_MHz/T": 11.103, "Q_barn": 0.1466, "natural_abundance_percent": 100.0, "tests_on_radicals": {"with s-like spin": {"all_electron_a_in_HSE06_MHz": 640, "VASP's_error_percent": {"HSE06": -1, "r²SCAN": -5, "PBEsol": 0}}, "with pure p spin": {"all_electron_a_in_HSE06_MHz": -118, "VASP's_error_percent": {"HSE06": 4, "r²SCAN": 11, "PBEsol": -4}}, "VASP's_error_in_b_in_HSE06_percent": 0}}}, "about_the_shells": "No symmetry was imposed on the runs. The approximate point group has those of the crystal's operations that keep the nearby atoms within 0.07 Å (0.2 Å in a flexible network, if its bonds match), and the main spins and their couplings within 15%, in HSE06 or on a mesh if one was run. Spins and tensors are averaged over it, since the supercell and its k-point often have less symmetry than the defect. Where they split like nuclei by more than that, the group found is too low. A shell is the nuclei of one element that lie about as far from the defect's middle and whose principal values match within about 5% of the largest, by symmetry or by chance. Its values are their mean, and its place, neighbours and axis are those of one of them. Only the defect's own atoms, those with the most spin and the most strongly coupled are given, and none that lies nearly as close to the defect's image in the next cell. The values are for one frozen structure, whose spin can be gathered on fewer atoms than ESR finds. A real centre that hops or tunnels between like distortions shows their average, and one on another of the host's sites may differ.", "approximate_point_group": "C1", "shells": [{"nucleus": "²⁹Si", "count": 1, "role": "the defect's own and the one with the most spin in HSE06", "place_Å": "-1.24 0.72 0.59", "neighbours": "3 O at 1.67 to 1.75 Å", "spin_on_each_atom": {"HSE06": 0.51, "DD-PBE0": 0.518, "r²SCAN": 0.517, "PBEsol": 0.459}, "spin_in_its_sphere_in_HSE06": {"s": 0.255, "p": 0.139, "d": 0.007}, "isotropic_a_MHz": {"HSE06": -2496, "DD-PBE0": -2530, "r²SCAN": -2453, "PBEsol": -2287}, "axial_b_MHz": {"HSE06": -47.7, "DD-PBE0": -49.6, "r²SCAN": -48.1, "PBEsol": -38.8}, "principal_values_in_HSE06_MHz": [-2592, -2449, -2447], "axis_of_b_in_HSE06": "-0.07 -0.13 0.99"}, {"nucleus": "⁴³Ca", "count": 1, "role": "the defect's own", "place_Å": "1.24 -0.72 -0.59", "from_the_nearest_atom_with_the_most_spin_Å": 3.1, "neighbours": "6 O at 2.06 to 2.29 Å", "spin_on_each_atom": {"HSE06": 0.0, "DD-PBE0": 0.0, "r²SCAN": 0.0, "PBEsol": 0.001}, "isotropic_a_MHz": {"HSE06": -0.08, "DD-PBE0": -0.02, "r²SCAN": -0.06, "PBEsol": -0.56}, "axial_b_MHz": {"HSE06": -0.1, "DD-PBE0": -0.1, "r²SCAN": -0.08, "PBEsol": -0.09}, "principal_values_in_HSE06_MHz": [-0.27, 0.06, -0.03], "axis_of_b_in_HSE06": "0.70 -0.52 -0.49", "quadrupole_coupling_eQVzz/h_MHz": {"HSE06": -4.27, "DD-PBE0": -4.29, "r²SCAN": -4.3, "PBEsol": -4.21}, "η_in_HSE06": 0.34}, {"nucleus": "¹⁷O", "count": 1, "place_Å": "-2.78 0.71 2.30", "from_the_nearest_atom_with_the_most_spin_Å": 2.29, "neighbours": "3 Al at 1.79 to 1.93 Å", "spin_on_each_atom": {"HSE06": 0.109, "DD-PBE0": 0.109, "r²SCAN": 0.107, "PBEsol": 0.105}, "spin_in_its_sphere_in_HSE06": {"s": 0.014, "p": 0.07}, "isotropic_a_MHz": {"HSE06": -127, "DD-PBE0": -128, "r²SCAN": -134, "PBEsol": -121}, "core's_part_of_a_in_HSE06_MHz": 10.7, "axial_b_MHz": {"HSE06": -15.4, "DD-PBE0": -15.6, "r²SCAN": -15.2, "PBEsol": -14.1}, "principal_values_in_HSE06_MHz": [-157, -111, -111], "axis_of_b_in_HSE06": "0.71 -0.09 -0.70", "quadrupole_coupling_eQVzz/h_MHz": {"HSE06": 2.51, "DD-PBE0": 2.54, "r²SCAN": 2.33, "PBEsol": 2.22}, "η_in_HSE06": 0.83}, {"nucleus": "¹⁷O", "count": 1, "place_Å": "-0.40 -0.74 2.25", "from_the_nearest_atom_with_the_most_spin_Å": 2.36, "neighbours": "3 Al at 1.80 to 1.94 Å", "spin_on_each_atom": {"HSE06": 0.088, "DD-PBE0": 0.089, "r²SCAN": 0.087, "PBEsol": 0.086}, "spin_in_its_sphere_in_HSE06": {"s": 0.011, "p": 0.053}, "isotropic_a_MHz": {"HSE06": -105, "DD-PBE0": -106, "r²SCAN": -111, "PBEsol": -102}, "core's_part_of_a_in_HSE06_MHz": 7.93, "axial_b_MHz": {"HSE06": -11.8, "DD-PBE0": -12.0, "r²SCAN": -11.6, "PBEsol": -10.8}, "principal_values_in_HSE06_MHz": [-129, -93.3, -93.2], "axis_of_b_in_HSE06": "-0.31 0.69 -0.66", "quadrupole_coupling_eQVzz/h_MHz": {"HSE06": 2.29, "DD-PBE0": 2.32, "r²SCAN": 2.12, "PBEsol": 2.0}, "η_in_HSE06": 0.75}, {"nucleus": "¹⁷O", "count": 1, "place_Å": "-1.89 -0.75 -0.09", "from_the_nearest_atom_with_the_most_spin_Å": 1.75, "neighbours": "1 Si at 1.75 Å and 3 Al at 1.87 to 2.15 Å", "spin_on_each_atom": {"HSE06": 0.057, "DD-PBE0": 0.057, "r²SCAN": 0.054, "PBEsol": 0.057}, "spin_in_its_sphere_in_HSE06": {"s": 0.011, "p": 0.035}, "isotropic_a_MHz": {"HSE06": -110, "DD-PBE0": -108, "r²SCAN": -110, "PBEsol": -120}, "core's_part_of_a_in_HSE06_MHz": 4.5, "axial_b_MHz": {"HSE06": -8.34, "DD-PBE0": -8.47, "r²SCAN": -8.04, "PBEsol": -7.58}, "principal_values_in_HSE06_MHz": [-127, -102, -101], "axis_of_b_in_HSE06": "0.30 0.71 0.63", "quadrupole_coupling_eQVzz/h_MHz": {"HSE06": -3.21, "DD-PBE0": -3.23, "r²SCAN": -3.17, "PBEsol": -3.06}, "η_in_HSE06": 0.89}, {"nucleus": "¹⁷O", "count": 1, "place_Å": "-0.37 2.02 2.28", "from_the_nearest_atom_with_the_most_spin_Å": 2.3, "neighbours": "3 Al at 1.79 to 1.91 Å", "spin_on_each_atom": {"HSE06": 0.078, "DD-PBE0": 0.078, "r²SCAN": 0.076, "PBEsol": 0.075}, "spin_in_its_sphere_in_HSE06": {"s": 0.009, "p": 0.047}, "isotropic_a_MHz": {"HSE06": -86.8, "DD-PBE0": -88.0, "r²SCAN": -92.7, "PBEsol": -83.6}, "core's_part_of_a_in_HSE06_MHz": 7.26, "axial_b_MHz": {"HSE06": -10.7, "DD-PBE0": -10.9, "r²SCAN": -10.6, "PBEsol": -9.73}, "principal_values_in_HSE06_MHz": [-108, -76.2, -76.0], "axis_of_b_in_HSE06": "0.50 0.59 0.63", "quadrupole_coupling_eQVzz/h_MHz": {"HSE06": 2.29, "DD-PBE0": 2.32, "r²SCAN": 2.12, "PBEsol": 2.0}, "η_in_HSE06": 0.54}, {"nucleus": "¹⁷O", "count": 1, "place_Å": "-2.10 2.05 -0.06", "from_the_nearest_atom_with_the_most_spin_Å": 1.72, "neighbours": "1 Si at 1.72 Å and 3 Al at 1.90 to 2.06 Å", "spin_on_each_atom": {"HSE06": 0.042, "DD-PBE0": 0.041, "r²SCAN": 0.04, "PBEsol": 0.042}, "spin_in_its_sphere_in_HSE06": {"s": 0.008, "p": 0.026}, "isotropic_a_MHz": {"HSE06": -75.2, "DD-PBE0": -73.4, "r²SCAN": -75.5, "PBEsol": -84.1}, "core's_part_of_a_in_HSE06_MHz": 3.49, "axial_b_MHz": {"HSE06": -6.4, "DD-PBE0": -6.48, "r²SCAN": -6.16, "PBEsol": -5.87}, "principal_values_in_HSE06_MHz": [-88.0, -69.0, -68.5], "axis_of_b_in_HSE06": "-0.35 0.67 -0.65", "quadrupole_coupling_eQVzz/h_MHz": {"HSE06": -2.79, "DD-PBE0": -2.81, "r²SCAN": -2.75, "PBEsol": -2.65}, "η_in_HSE06": 0.78}, {"nucleus": "²⁷Al", "count": 1, "place_Å": "1.21 2.08 -1.39", "from_the_nearest_atom_with_the_most_spin_Å": 3.43, "neighbours": "6 O at 1.83 to 2.02 Å", "spin_on_each_atom": {"HSE06": 0.007, "DD-PBE0": 0.007, "r²SCAN": 0.008, "PBEsol": 0.009}, "spin_in_its_sphere_in_HSE06": {"s": 0.003, "p": 0.003, "d": 0.001}, "isotropic_a_MHz": {"HSE06": 28.6, "DD-PBE0": 26.0, "r²SCAN": 30.3, "PBEsol": 41.2}, "axial_b_MHz": {"HSE06": 1.53, "DD-PBE0": 1.5, "r²SCAN": 1.5, "PBEsol": 1.54}, "principal_values_in_HSE06_MHz": [31.7, 27.1, 27.0], "axis_of_b_in_HSE06": "-0.43 -0.58 0.69", "quadrupole_coupling_eQVzz/h_MHz": {"HSE06": 2.91, "DD-PBE0": 2.94, "r²SCAN": 2.78, "PBEsol": 2.77}, "η_in_HSE06": 0.18}], "agreement_between_methods": {"about": "Each is against HSE06. The overlap is 1 − Σ|s − s′|/Σ(|s| + |s′|) over all atoms, and is 1 where their spins are the same. The counts and the mean are over the shells above that have a principal value of 5 MHz or more in HSE06, and the mean is of the changes' sizes, in the principal value whose axis lies nearest to that of HSE06's largest.", "DD-PBE0": {"overlap_of_the_atoms'_spins": 0.99, "shells_with_the_same_sign_of_a": "7 of 7", "same_strongest_shell": true, "mean_change_in_the_largest_principal_value_percent": 2}, "r²SCAN": {"overlap_of_the_atoms'_spins": 0.99, "shells_with_the_same_sign_of_a": "7 of 7", "same_strongest_shell": true, "mean_change_in_the_largest_principal_value_percent": 3}, "PBEsol": {"overlap_of_the_atoms'_spins": 0.94, "shells_with_the_same_sign_of_a": "7 of 7", "same_strongest_shell": true, "mean_change_in_the_largest_principal_value_percent": 11}}, "host_crystal": {"space_group": "R-3c", "primitive_cell_Å": ["-4.7596 0.0000 0.0000", "2.3798 -4.1219 0.0000", "-2.3798 1.3740 4.3321"], "supercell_matrix": [[-2, -3, -1], [0, 2, -1], [3, 0, -1]], "nearest_image_Å": 12.7}, "run_times": ["a rough start in PBEsol or PBEsol+U, an HSE06 relaxation, and the couplings in HSE06 and then in the three other methods, in VASP (190 atoms): 3,385 s on 16 vCPUs (Intel Xeon)."]}